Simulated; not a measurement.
{"series": "on hydroxylated bixbyite In₂O₃(111), with 3.4 bridging OH per nm²: first GaL₃ binds at O–H and loses L as HL; and in this step H₂O replaces the grafted group's L with OH, releasing HL", "what_changes": "the ligand L", "about": "These values are gathered from the members' own records, and the series may have further members that aren't given here. A pair of members is compared in the methods that have both. The methods disagree on it if two put it in opposite orders, each by more than any stated margin, and it's otherwise too close to tell if one is within that margin. Signs are counted likewise. A percentage is null where the mean size is within the margin. Agreement between methods doesn't show that they're right.", "quantities": [{"quantity": "the barrier from the lowest earlier minimum on the surface to the saddle, in eV", "methods_and_checks": ["Plane-wave PAW DFT on slabs in the DFT code, with no zero-point terms. A learned potential proposed the structures, r²SCAN+rVV10 converged them, and any other method is a single point on those. This sort of step missed our check against measurements. Against 4 measured apparent activation energies, of silanes with silica's OH and of water with Al–CH₃, with zero-point terms added, r²SCAN+rVV10 was off by 0.27 eV on average (31% of their mean size), and too low in 2. On the same structures the error was 0.26 eV (30%) in HSE06-D3(BJ), 0.28 eV (33%) in rev-vdW-DF2, 0.48 eV (56%) in RPBE. Of 5 differences over 0.3 eV between those cases, r²SCAN+rVV10 had the right sign in 3, and was off by 0.45 eV (55%) on average. One reference was measured in supercritical CO₂, and one is our slope through two measured rates. No barrier of a metal precursor, or on a nitride, was checked. As a rough test of energies, one molecule's ligand exchanges in r²SCAN+rVV10 released this share of a whole cycle's measured heat, which includes the film's condensation: 72% for Al₂O₃. RPBE has no dispersion term, so can put a state that dispersion binds, as it does a large adsorbed molecule, far too high. The methods' agreement is therefore also counted without it."], "members": [{"member": "Cl", "note": "Its own record lists a doubt. It counts from the gas bound at another site.", "r²SCAN+rVV10": 1.44, "HSE06-D3(BJ)": 1.41, "rev-vdW-DF2": 1.25, "RPBE": 0.98, "ωB97M-V": 1.44}, {"member": "Et", "note": "Its own record lists a doubt. It counts from the gas bound at another site.", "r²SCAN+rVV10": 1.3, "HSE06-D3(BJ)": 1.36, "rev-vdW-DF2": 1.23, "RPBE": 1.14, "ωB97M-V": 1.49}, {"member": "Me", "note": "Its own record lists a doubt. It counts from the gas bound at another site.", "r²SCAN+rVV10": 1.4, "HSE06-D3(BJ)": 1.4, "rev-vdW-DF2": 1.28, "RPBE": 1.34, "ωB97M-V": 1.51}, {"member": "NMe₂", "note": "Its own record lists a doubt. It counts from the gas bound at another site.", "r²SCAN+rVV10": 1.55, "HSE06-D3(BJ)": 1.57, "rev-vdW-DF2": 1.47, "RPBE": 1.42}], "agreement": {"margin": 0.03, "all methods but RPBE": {"on_each_member's_sign": {"agree": 4, "disagree": 0}, "on_each_pair's_order": {"agree": 3, "disagree": 2, "too_close_to_tell": 1}}, "all methods": {"on_each_member's_sign": {"agree": 4, "disagree": 0}, "on_each_pair's_order": {"agree": 3, "disagree": 2, "too_close_to_tell": 1}}, "HSE06-D3(BJ) against r²SCAN+rVV10": {"on_each_member's_sign": {"agree": 4, "disagree": 0}, "on_each_pair's_order": {"agree": 5, "disagree": 0, "too_close_to_tell": 1}, "mean_difference": 0.0125, "mean_absolute_difference_as_percent_of_the_mean_size": 1.9, "mean_absolute_difference_in_changes_between_members_as_percent_of_their_mean_size": 36.7}, "rev-vdW-DF2 against r²SCAN+rVV10": {"on_each_member's_sign": {"agree": 4, "disagree": 0}, "on_each_pair's_order": {"agree": 4, "disagree": 0, "too_close_to_tell": 2}, "mean_difference": -0.115, "mean_absolute_difference_as_percent_of_the_mean_size": 8.1, "mean_absolute_difference_in_changes_between_members_as_percent_of_their_mean_size": 50.6}, "ωB97M-V against r²SCAN+rVV10": {"on_each_member's_sign": {"agree": 3, "disagree": 0}, "on_each_pair's_order": {"agree": 0, "disagree": 2, "too_close_to_tell": 1}, "mean_difference": 0.1, "mean_absolute_difference_as_percent_of_the_mean_size": 7.2, "mean_absolute_difference_in_changes_between_members_as_percent_of_their_mean_size": 135.7}, "RPBE against r²SCAN+rVV10": {"on_each_member's_sign": {"agree": 4, "disagree": 0}, "on_each_pair's_order": {"agree": 4, "disagree": 2}, "mean_difference": -0.203, "mean_absolute_difference_as_percent_of_the_mean_size": 14.2, "mean_absolute_difference_in_changes_between_members_as_percent_of_their_mean_size": 155.7}}}, {"quantity": "the largest rise on the whole way from the reactants to the products, any desorption included, in eV", "methods_and_checks": ["Plane-wave PAW DFT on slabs in the DFT code, with no zero-point terms. A learned potential proposed the structures, r²SCAN+rVV10 converged them, and any other method is a single point on those. This sort of step missed our check against measurements. Against 4 measured apparent activation energies, of silanes with silica's OH and of water with Al–CH₃, with zero-point terms added, r²SCAN+rVV10 was off by 0.27 eV on average (31% of their mean size), and too low in 2. On the same structures the error was 0.26 eV (30%) in HSE06-D3(BJ), 0.28 eV (33%) in rev-vdW-DF2, 0.48 eV (56%) in RPBE. Of 5 differences over 0.3 eV between those cases, r²SCAN+rVV10 had the right sign in 3, and was off by 0.45 eV (55%) on average. One reference was measured in supercritical CO₂, and one is our slope through two measured rates. No barrier of a metal precursor, or on a nitride, was checked. As a rough test of energies, one molecule's ligand exchanges in r²SCAN+rVV10 released this share of a whole cycle's measured heat, which includes the film's condensation: 72% for Al₂O₃. RPBE has no dispersion term, so can put a state that dispersion binds, as it does a large adsorbed molecule, far too high. The methods' agreement is therefore also counted without it."], "members": [{"member": "Cl", "note": "Its own record lists a doubt. It counts from the gas bound at another site.", "r²SCAN+rVV10": 1.77, "HSE06-D3(BJ)": 1.75, "rev-vdW-DF2": 1.54, "RPBE": 1.04, "ωB97M-V": 1.74}, {"member": "Et", "note": "Its own record lists a doubt. It counts from the gas bound at another site.", "r²SCAN+rVV10": 1.3, "HSE06-D3(BJ)": 1.36, "rev-vdW-DF2": 1.23, "RPBE": 1.14, "ωB97M-V": 1.49}, {"member": "Me", "note": "Its own record lists a doubt. It counts from the gas bound at another site.", "r²SCAN+rVV10": 1.4, "HSE06-D3(BJ)": 1.4, "rev-vdW-DF2": 1.28, "RPBE": 1.34, "ωB97M-V": 1.51}, {"member": "NMe₂", "note": "Its own record lists a doubt. It counts from the gas bound at another site.", "r²SCAN+rVV10": 1.55, "HSE06-D3(BJ)": 1.57, "rev-vdW-DF2": 1.47, "RPBE": 1.42}], "agreement": {"margin": 0.03, "all methods but RPBE": {"on_each_member's_sign": {"agree": 4, "disagree": 0}, "on_each_pair's_order": {"agree": 5, "disagree": 0, "too_close_to_tell": 1}}, "all methods": {"on_each_member's_sign": {"agree": 4, "disagree": 0}, "on_each_pair's_order": {"agree": 2, "disagree": 3, "too_close_to_tell": 1}}, "HSE06-D3(BJ) against r²SCAN+rVV10": {"on_each_member's_sign": {"agree": 4, "disagree": 0}, "on_each_pair's_order": {"agree": 6, "disagree": 0}, "mean_difference": 0.015, "mean_absolute_difference_as_percent_of_the_mean_size": 1.7, "mean_absolute_difference_in_changes_between_members_as_percent_of_their_mean_size": 16.7}, "rev-vdW-DF2 against r²SCAN+rVV10": {"on_each_member's_sign": {"agree": 4, "disagree": 0}, "on_each_pair's_order": {"agree": 6, "disagree": 0}, "mean_difference": -0.125, "mean_absolute_difference_as_percent_of_the_mean_size": 8.3, "mean_absolute_difference_in_changes_between_members_as_percent_of_their_mean_size": 33.3}, "ωB97M-V against r²SCAN+rVV10": {"on_each_member's_sign": {"agree": 3, "disagree": 0}, "on_each_pair's_order": {"agree": 2, "disagree": 0, "too_close_to_tell": 1}, "mean_difference": 0.09, "mean_absolute_difference_as_percent_of_the_mean_size": 7.4, "mean_absolute_difference_in_changes_between_members_as_percent_of_their_mean_size": 46.8}, "RPBE against r²SCAN+rVV10": {"on_each_member's_sign": {"agree": 4, "disagree": 0}, "on_each_pair's_order": {"agree": 3, "disagree": 3}, "mean_difference": -0.27, "mean_absolute_difference_as_percent_of_the_mean_size": 17.9, "mean_absolute_difference_in_changes_between_members_as_percent_of_their_mean_size": 130.8}}}, {"quantity": "the saddle's energy from the gas, in eV", "methods_and_checks": ["Plane-wave PAW DFT on slabs in the DFT code, with no zero-point terms. A learned potential proposed the structures, r²SCAN+rVV10 converged them, and any other method is a single point on those. This sort of step missed our check against measurements. Against 4 measured apparent activation energies, of silanes with silica's OH and of water with Al–CH₃, with zero-point terms added, r²SCAN+rVV10 was off by 0.27 eV on average (31% of their mean size), and too low in 2. On the same structures the error was 0.26 eV (30%) in HSE06-D3(BJ), 0.28 eV (33%) in rev-vdW-DF2, 0.48 eV (56%) in RPBE. Of 5 differences over 0.3 eV between those cases, r²SCAN+rVV10 had the right sign in 3, and was off by 0.45 eV (55%) on average. One reference was measured in supercritical CO₂, and one is our slope through two measured rates. No barrier of a metal precursor, or on a nitride, was checked. As a rough test of energies, one molecule's ligand exchanges in r²SCAN+rVV10 released this share of a whole cycle's measured heat, which includes the film's condensation: 72% for Al₂O₃. RPBE has no dispersion term, so can put a state that dispersion binds, as it does a large adsorbed molecule, far too high. The methods' agreement is therefore also counted without it."], "members": [{"member": "Cl", "note": "Its own record lists a doubt.", "r²SCAN+rVV10": 0.3, "HSE06-D3(BJ)": 0.38, "rev-vdW-DF2": 0.3, "RPBE": 0.53, "ωB97M-V": 0.36}, {"member": "Et", "note": "Its own record lists a doubt.", "r²SCAN+rVV10": 0.14, "HSE06-D3(BJ)": 0.32, "rev-vdW-DF2": 0.27, "RPBE": 0.72, "ωB97M-V": 0.4}, {"member": "Me", "note": "Its own record lists a doubt.", "r²SCAN+rVV10": 0.25, "HSE06-D3(BJ)": 0.36, "rev-vdW-DF2": 0.34, "RPBE": 0.91, "ωB97M-V": 0.43}, {"member": "NMe₂", "note": "Its own record lists a doubt.", "r²SCAN+rVV10": 0.27, "HSE06-D3(BJ)": 0.4, "rev-vdW-DF2": 0.38, "RPBE": 0.83}], "agreement": {"margin": 0.03, "all methods but RPBE": {"on_each_member's_sign": {"agree": 4, "disagree": 0}, "on_each_pair's_order": {"agree": 1, "disagree": 2, "too_close_to_tell": 3}}, "all methods": {"on_each_member's_sign": {"agree": 4, "disagree": 0}, "on_each_pair's_order": {"agree": 1, "disagree": 3, "too_close_to_tell": 2}}, "HSE06-D3(BJ) against r²SCAN+rVV10": {"on_each_member's_sign": {"agree": 4, "disagree": 0}, "on_each_pair's_order": {"agree": 3, "disagree": 0, "too_close_to_tell": 3}, "mean_difference": 0.125, "mean_absolute_difference_as_percent_of_the_mean_size": 52.1, "mean_absolute_difference_in_changes_between_members_as_percent_of_their_mean_size": 64.0}, "rev-vdW-DF2 against r²SCAN+rVV10": {"on_each_member's_sign": {"agree": 4, "disagree": 0}, "on_each_pair's_order": {"agree": 2, "disagree": 1, "too_close_to_tell": 3}, "mean_difference": 0.0825, "mean_absolute_difference_as_percent_of_the_mean_size": 34.4, "mean_absolute_difference_in_changes_between_members_as_percent_of_their_mean_size": 82.0}, "ωB97M-V against r²SCAN+rVV10": {"on_each_member's_sign": {"agree": 3, "disagree": 0}, "on_each_pair's_order": {"agree": 0, "disagree": 2, "too_close_to_tell": 1}, "mean_difference": 0.167, "mean_absolute_difference_as_percent_of_the_mean_size": 72.5, "mean_absolute_difference_in_changes_between_members_as_percent_of_their_mean_size": 125.0}, "RPBE against r²SCAN+rVV10": {"on_each_member's_sign": {"agree": 4, "disagree": 0}, "on_each_pair's_order": {"agree": 2, "disagree": 2, "too_close_to_tell": 2}, "mean_difference": 0.507, "mean_absolute_difference_as_percent_of_the_mean_size": 211.5, "mean_absolute_difference_in_changes_between_members_as_percent_of_their_mean_size": 262.0}}}, {"quantity": "the adsorption energy, in eV", "methods_and_checks": ["Plane-wave PAW DFT on slabs in the DFT code, with no zero-point terms. A learned potential proposed the structures, r²SCAN+rVV10 converged them, and any other method is a single point on those. This sort of step missed our check against measurements. Against 4 measured apparent activation energies, of silanes with silica's OH and of water with Al–CH₃, with zero-point terms added, r²SCAN+rVV10 was off by 0.27 eV on average (31% of their mean size), and too low in 2. On the same structures the error was 0.26 eV (30%) in HSE06-D3(BJ), 0.28 eV (33%) in rev-vdW-DF2, 0.48 eV (56%) in RPBE. Of 5 differences over 0.3 eV between those cases, r²SCAN+rVV10 had the right sign in 3, and was off by 0.45 eV (55%) on average. One reference was measured in supercritical CO₂, and one is our slope through two measured rates. No barrier of a metal precursor, or on a nitride, was checked. As a rough test of energies, one molecule's ligand exchanges in r²SCAN+rVV10 released this share of a whole cycle's measured heat, which includes the film's condensation: 72% for Al₂O₃. RPBE has no dispersion term, so can put a state that dispersion binds, as it does a large adsorbed molecule, far too high. The methods' agreement is therefore also counted without it."], "members": [{"member": "Cl", "note": "Its own record lists a doubt.", "r²SCAN+rVV10": -1.14, "HSE06-D3(BJ)": -1.02, "rev-vdW-DF2": -0.95, "RPBE": -0.46, "ωB97M-V": -1.08}, {"member": "Et", "note": "Its own record lists a doubt.", "r²SCAN+rVV10": -1.16, "HSE06-D3(BJ)": -1.04, "rev-vdW-DF2": -0.96, "RPBE": -0.42, "ωB97M-V": -1.09}, {"member": "Me", "note": "Its own record lists a doubt.", "r²SCAN+rVV10": -1.14, "HSE06-D3(BJ)": -1.03, "rev-vdW-DF2": -0.95, "RPBE": -0.43, "ωB97M-V": -1.08}, {"member": "NMe₂", "note": "Its own record lists a doubt.", "r²SCAN+rVV10": -1.28, "HSE06-D3(BJ)": -1.17, "rev-vdW-DF2": -1.08, "RPBE": -0.59}], "agreement": {"margin": 0.03, "all methods but RPBE": {"on_each_member's_sign": {"agree": 4, "disagree": 0}, "on_each_pair's_order": {"agree": 3, "disagree": 0, "too_close_to_tell": 3}}, "all methods": {"on_each_member's_sign": {"agree": 4, "disagree": 0}, "on_each_pair's_order": {"agree": 3, "disagree": 0, "too_close_to_tell": 3}}, "HSE06-D3(BJ) against r²SCAN+rVV10": {"on_each_member's_sign": {"agree": 4, "disagree": 0}, "on_each_pair's_order": {"agree": 3, "disagree": 0, "too_close_to_tell": 3}, "mean_difference": 0.115, "mean_absolute_difference_as_percent_of_the_mean_size": 9.7, "mean_absolute_difference_in_changes_between_members_as_percent_of_their_mean_size": 9.1}, "rev-vdW-DF2 against r²SCAN+rVV10": {"on_each_member's_sign": {"agree": 4, "disagree": 0}, "on_each_pair's_order": {"agree": 3, "disagree": 0, "too_close_to_tell": 3}, "mean_difference": 0.195, "mean_absolute_difference_as_percent_of_the_mean_size": 16.5, "mean_absolute_difference_in_changes_between_members_as_percent_of_their_mean_size": 9.1}, "ωB97M-V against r²SCAN+rVV10": {"on_each_member's_sign": {"agree": 3, "disagree": 0}, "on_each_pair's_order": {"agree": 0, "disagree": 0, "too_close_to_tell": 3}, "mean_difference": 0.0633, "mean_absolute_difference_as_percent_of_the_mean_size": 5.5, "mean_absolute_difference_in_changes_between_members_as_percent_of_their_mean_size": null}, "RPBE against r²SCAN+rVV10": {"on_each_member's_sign": {"agree": 4, "disagree": 0}, "on_each_pair's_order": {"agree": 3, "disagree": 0, "too_close_to_tell": 3}, "mean_difference": 0.705, "mean_absolute_difference_as_percent_of_the_mean_size": 59.7, "mean_absolute_difference_in_changes_between_members_as_percent_of_their_mean_size": 45.5}}}, {"quantity": "the reaction energy, in eV", "methods_and_checks": ["Plane-wave PAW DFT on slabs in the DFT code, with no zero-point terms. A learned potential proposed the structures, r²SCAN+rVV10 converged them, and any other method is a single point on those. This sort of step missed our check against measurements. Against 4 measured apparent activation energies, of silanes with silica's OH and of water with Al–CH₃, with zero-point terms added, r²SCAN+rVV10 was off by 0.27 eV on average (31% of their mean size), and too low in 2. On the same structures the error was 0.26 eV (30%) in HSE06-D3(BJ), 0.28 eV (33%) in rev-vdW-DF2, 0.48 eV (56%) in RPBE. Of 5 differences over 0.3 eV between those cases, r²SCAN+rVV10 had the right sign in 3, and was off by 0.45 eV (55%) on average. One reference was measured in supercritical CO₂, and one is our slope through two measured rates. No barrier of a metal precursor, or on a nitride, was checked. As a rough test of energies, one molecule's ligand exchanges in r²SCAN+rVV10 released this share of a whole cycle's measured heat, which includes the film's condensation: 72% for Al₂O₃. RPBE has no dispersion term, so can put a state that dispersion binds, as it does a large adsorbed molecule, far too high. The methods' agreement is therefore also counted without it."], "members": [{"member": "Cl", "note": "Its own record lists a doubt.", "r²SCAN+rVV10": 0.63, "HSE06-D3(BJ)": 0.73, "rev-vdW-DF2": 0.59, "RPBE": 0.59, "ωB97M-V": 0.65}, {"member": "Et", "note": "Its own record lists a doubt.", "r²SCAN+rVV10": -1.19, "HSE06-D3(BJ)": -1.1, "rev-vdW-DF2": -1.17, "RPBE": -1.43, "ωB97M-V": -1.11}, {"member": "Me", "note": "Its own record lists a doubt.", "r²SCAN+rVV10": -1.14, "HSE06-D3(BJ)": -1.03, "rev-vdW-DF2": -1.08, "RPBE": -1.09, "ωB97M-V": -1.06}, {"member": "NMe₂", "note": "Its own record lists a doubt.", "r²SCAN+rVV10": -0.2, "HSE06-D3(BJ)": -0.13, "rev-vdW-DF2": -0.13, "RPBE": -0.46}], "agreement": {"margin": 0.03, "all methods but RPBE": {"on_each_member's_sign": {"agree": 4, "disagree": 0}, "on_each_pair's_order": {"agree": 6, "disagree": 0}}, "all methods": {"on_each_member's_sign": {"agree": 4, "disagree": 0}, "on_each_pair's_order": {"agree": 6, "disagree": 0}}, "HSE06-D3(BJ) against r²SCAN+rVV10": {"on_each_member's_sign": {"agree": 4, "disagree": 0}, "on_each_pair's_order": {"agree": 6, "disagree": 0}, "mean_difference": 0.0925, "mean_absolute_difference_as_percent_of_the_mean_size": 11.7, "mean_absolute_difference_in_changes_between_members_as_percent_of_their_mean_size": 2.0}, "rev-vdW-DF2 against r²SCAN+rVV10": {"on_each_member's_sign": {"agree": 4, "disagree": 0}, "on_each_pair's_order": {"agree": 6, "disagree": 0}, "mean_difference": 0.0275, "mean_absolute_difference_as_percent_of_the_mean_size": 6.0, "mean_absolute_difference_in_changes_between_members_as_percent_of_their_mean_size": 5.8}, "ωB97M-V against r²SCAN+rVV10": {"on_each_member's_sign": {"agree": 3, "disagree": 0}, "on_each_pair's_order": {"agree": 3, "disagree": 0}, "mean_difference": 0.06, "mean_absolute_difference_as_percent_of_the_mean_size": 6.1, "mean_absolute_difference_in_changes_between_members_as_percent_of_their_mean_size": 3.3}, "RPBE against r²SCAN+rVV10": {"on_each_member's_sign": {"agree": 4, "disagree": 0}, "on_each_pair's_order": {"agree": 6, "disagree": 0}, "mean_difference": -0.123, "mean_absolute_difference_as_percent_of_the_mean_size": 18.7, "mean_absolute_difference_in_changes_between_members_as_percent_of_their_mean_size": 17.7}}}]}